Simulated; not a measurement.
{"formula": "Pb3ZrTi2O9", "space_group": "Cm", "property": "Seebeck coefficient against doping and temperature", "of": {"carriers": "holes"}, "method": {"name": "Boltzmann equation at a constant relaxation time, on HSE06's bands with spin–orbit coupling, as our own script fitted them to its levels and r²SCAN's", "program": "The DFT code and BoltzTraP2 26.3.1", "known_error": "In our only tests with gaps over 1 eV in r²SCAN, on three oxides and TiCoSb, whose gaps reach 2.2 eV, it fell short of all 14 measured coefficients, typically by a third."}, "notes": ["BoltzTraP2 interpolated the bands from 488 k-points that symmetry leaves distinct, and misses further points near the edges by about 1 meV.", "Each mass is that of one parabolic band with as many holes and the same conductivity or Seebeck coefficient.", "The values without an axis are for grains of all orientations side by side. In so low a symmetry the axes are the conductivity's principal ones, which are found anew at each doping and temperature.", "While one sign of carrier conducts, the coefficient depends on how the relaxation time changes with energy, and not on its length. The second set of values has scattering in proportion to the density of states, which in doped crystals missed measurements by more, nearly always falling short, and sometimes had the wrong sign.", "The highest power factor is sought among the dopings of 10¹⁷ to 10²¹ per cm³ that give the coefficient the carriers' own sign, and leave the Fermi level within 0.5 eV of the gap.", "Doping only moves the Fermi level in the static crystal's bands, which is crude at 10²¹ per cm³. Phonon drag and polarons are left out, and whether the crystal can be so doped or so heated isn't calculated.", "The remaining notes are on the crystal's structure and ground state.", "The gap in r²SCAN is typically 20 to 30% too narrow, by our tests."], "values": {"net_doping_per_cm3": [1e+18, 1e+19, 1e+20, 1e+21], "seebeck_coefficient_microvolt_per_K": {"300 K": [494, 297, 120, 26], "600 K": [580, 383, 193, 52], "900 K": [632, 434, 240, 81]}, "seebeck_coefficient_with_scattering_by_density_of_states_microvolt_per_K": {"300 K": [450, 255, 84, 4], "600 K": [530, 333, 146, 14], "900 K": [578, 380, 187, 28]}, "seebeck_coefficient_by_axis_microvolt_per_K": {"best conducting": {"300 K": [496, 299, 120, 31], "600 K": [582, 384, 195, 60], "900 K": [636, 438, 245, 88]}, "second": {"300 K": [494, 298, 119, 20], "600 K": [578, 381, 191, 45], "900 K": [627, 429, 235, 73]}, "third": {"300 K": [489, 293, 119, 22], "600 K": [579, 382, 194, 47], "900 K": [632, 434, 242, 80]}}, "conductivity_over_relaxation_time_1e18_per_ohm_m_s": {"300 K": [0.049, 0.49, 4.8, 37], "600 K": [0.047, 0.47, 4.6, 35], "900 K": [0.044, 0.43, 4.2, 33]}, "conductivity_over_relaxation_time_by_axis_1e18_per_ohm_m_s": {"best conducting": {"300 K": [0.062, 0.63, 6.3, 51], "600 K": [0.061, 0.61, 6.0, 49], "900 K": [0.057, 0.57, 5.6, 46]}, "second": {"300 K": [0.058, 0.58, 5.8, 42], "600 K": [0.056, 0.55, 5.4, 39], "900 K": [0.051, 0.51, 4.9, 36]}, "third": {"300 K": [0.026, 0.26, 2.5, 19], "600 K": [0.024, 0.24, 2.4, 18], "900 K": [0.023, 0.23, 2.2, 17]}}, "fermi_level_below_the_valence_band_top_eV": {"300 K": [-0.09, -0.02, 0.07, 0.32], "600 K": [-0.22, -0.1, 0.04, 0.31], "900 K": [-0.39, -0.21, -0.01, 0.29]}, "conductivity_mass_in_electron_masses": {"300 K": [0.58, 0.58, 0.58, 0.76], "600 K": [0.6, 0.6, 0.61, 0.8], "900 K": [0.65, 0.65, 0.66, 0.86]}, "seebeck_mass_in_electron_masses": {"300 K": [1.0, 1.0, 0.97, 0.85], "600 K": [0.98, 0.98, 0.98, 0.88], "900 K": [0.97, 0.97, 0.97, 0.94]}, "highest_power_factor_over_relaxation_time_1e10_W_per_m_K2_s": {"300 K": 7.0, "600 K": 18, "900 K": 29}, "doping_at_that_power_factor_per_cm3": {"300 K": 8e+19, "600 K": 2e+20, "900 K": 3e+20}, "seebeck_coefficient_at_that_power_factor_microvolt_per_K": {"300 K": 137, "600 K": 143, "900 K": 158}, "gap_of_these_bands_eV": 3.29}, "structure": {"cell": {"a": 10.277, "b": 5.603, "c": 7.035, "beta": 85.87}, "sites": [["Pb", "2a", 0, 0, 0], ["Pb", "2a", 0.3346, 0, 0.3257], ["Pb", "2a", 0.6577, 0, 0.6918], ["Zr", "2a", 0.976, 0, 0.4957], ["Ti", "2a", 0.3055, 0, 0.8242], ["Ti", "2a", 0.6511, 0, 0.1651], ["O", "2a", 0.1192, 0, 0.6615], ["O", "2a", 0.4409, 0, -0.0332], ["O", "2a", 0.7878, 0, 0.3039], ["O", "4b", 0.0345, 0.2623, 0.297], ["O", "4b", 0.1962, 0.2527, -0.0254], ["O", "4b", 0.358, 0.2449, 0.6414]], "relaxed_in": "r²SCAN", "starting_structure": "a calculated one from the Materials Project"}, "ground_state": {"method": "r²SCAN", "program": "dft", "energy_above_hull_meV_per_atom": 20, "magnetic_order": "none"}, "notes_on_the_results": {"notes": ["The bands are r²SCAN's, corrected by a fit to HSE06's own levels at 50 k-points. Near the edges the fit misses a point that is left out of it by about 20 meV, on average.", "The bands have a gap of 3.29 eV, against a gap of 2.45 eV in r²SCAN with spin–orbit coupling.", "Within 0.3 eV of their top, the valence bands have maxima at the zone-boundary point k = (0.5, 0.5, 0.5) (2 valleys). Here k is in the reciprocal axes of the conventional cell. Valleys with a barrier of under 15 meV between them count as one."]}, "run_times": {"this_property": ["r²SCAN+SOC single point with band energies, 7 runs (15 atoms, 48 k-points): from 25 s (bands at 8 k-points) to 89 s (bands at 100 k-points) on 16 vCPUs (Intel Xeon), summing to 6.8 min.", "Gaussian-process model of a hybrid's correction to the bands, 4 runs: 3 to 6 s each on 4 vCPUs (AMD EPYC), summing to 16 s.", "HSE06+SOC single point with band energies, 3 runs (15 atoms, 18 k-points, light settings): from 3.3 min (bands at 18 k-points) to 5.0 min (bands at 12 k-points) on 16 vCPUs (Intel Xeon), summing to 12 min.", "BoltzTraP2, band interpolation and Boltzmann transport (15 atoms, 18 bands, 488 irreducible k-points): 8 s on 4 vCPUs (AMD EPYC).", "BoltzTraP2, band interpolation and search for valleys (15 atoms, 18 bands, 488 irreducible k-points): 6 s on 4 vCPUs (AMD EPYC).", "Together these used 5.0 vCPU-hours."]}}